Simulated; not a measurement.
{"formula": "BaRuF6", "space_group": "R-3m", "property": "band gap and magnetic moments under pressure", "method": {"name": "r²SCAN, from cells of slightly less and more volume with the shape and atoms relaxed, at 0 K", "program": "dft", "known_error": "In our tests of r²SCAN on nine mostly stiff crystals without moments, the gap's dE/d ln V was on average 1.0 eV from the measured one and its dE/dP 7 meV per GPa, though a soft crystal's error per GPa can be many times that, and those tests say nothing of a magnet's slopes."}, "notes": ["The remaining notes are on the crystal's structure and ground state.", "r²SCAN can choose the wrong magnetic order, or give one to a crystal that really has none."], "caution": "Some of these results are doubtful; see the notes after them.", "values": {"gap_slope_with_pressure_meV_per_GPa": -3.5, "gap_slope_with_log_volume_eV": 0.2, "least_direct_gap_slope_with_log_volume_eV": 0.16, "log_moment_slope_with_log_volume": 0.03, "hydrostatic_bulk_modulus_GPa": 57.7}, "structure": {"cell": {"a": 7.496, "c": 7.205}, "sites": [["Ba", "3a", 0, 0, 0], ["Ru", "3b", 0, 0, 0.5], ["F", "18h", 0.1183, 0.8817, 0.6607]], "relaxed_in": "r²SCAN", "starting_structure": "a calculated one, made by putting other elements into a structure from the Materials Project or the Crystallography Open Database and relaxing it with the learned potential PET-OMat"}, "ground_state": {"method": "r²SCAN", "program": "dft", "energy_above_hull_meV_per_atom": 0, "band_gap_eV": 0.68, "magnetic_order": "antiferromagnetic"}, "notes_on_the_results": {"notes": ["With 2% less and more volume (steps of 0.02 in ln V), and the shape and atoms relaxed, in the same magnetic order, the pressure changes by +1.23 and −1.08 GPa, which is a bulk modulus of 57.7 GPa. Each 1% of volume changes a by 0.34% and c by 0.33%.", "The r²SCAN gap changes by −5 meV when squeezed and by +3 meV when stretched, so dE/d ln V is 0.20 eV and dE/dP is −3.5 meV per GPa.", "The least direct gap changes by −4 meV when squeezed and by +3 meV when stretched, so its dE/d ln V is 0.16 eV and its dE/dP is −2.8 meV per GPa.", "The integral of the spin density's size, which is 0.26 μB per atom, changes by −0.06% when squeezed and by +0.06% when stretched, so d ln m/d ln V is 0.03.", "Its elastic constants didn't settle whether the structure is mechanically stable, and these results are for it with its symmetry kept.", "A slope of under 1 eV in the volume is within the method's error, so even its sign is unsure.", "The remaining notes are on the crystal's structure and ground state.", "In its magnetic order, a distortion strains the crystal by up to 1.6% and shifts atoms by up to 0.01 Å, which is averaged out in the structure that is given.", "Without a U, the gap in r²SCAN of a compound with moments on an open d shell can be several times too narrow.", "The ground state leaves out spin–orbit coupling, which is strong on Ru, and can change or remove the moments, and with them the order and any gap."]}, "run_times": {"this_property": ["r²SCAN relaxation in a fixed cell, 9 runs (16 atoms, 168 k-points, spin-polarised): from 25 s (1 step) to 69 s (3 steps) on 16 vCPUs (AMD EPYC), summing to 7.3 min.", "r²SCAN single point with band energies, 3 runs (16 atoms, 168 k-points, bands at 51 k-points, spin-polarised): 22 to 25 s each on 16 vCPUs (AMD EPYC), summing to 72 s.", "Together these used 2.3 vCPU-hours."]}}